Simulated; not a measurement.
{"formula": "InI", "space_group": "Cmcm", "property": "the electronic and static permittivities, Born charges and optical vibrations at Γ", "method": {"name": "the dielectric response, starting from the crystal as relaxed in r²SCAN0", "program": "our DFT code", "run_in": "r²SCAN0", "by_quantity": ["birefringence: r²SCAN0, of the electrons alone, at long wavelengths; in size", "refractive index: r²SCAN0, of the electrons alone, at long wavelengths"], "in_general": "Perturbation theory gives the electronic permittivity and, except in most magnets, the Born charges. Where it can't take the ground state's functional, another stands in. Harmonic vibrations give the ions' part. Against measurements, r²SCAN's electronic permittivity was typically 5% off (HSE06's 2%), at worst 31% high or 66% low, and the top frequency 3%. Across 120 crystals, r²SCAN's static permittivity was typically 4% off below 20, and 21% above. Our DFT code gives the electrons' response and force constants. A repeat uses VASP. Our own scripts take slopes where runs give only forces or Berry phases, impose symmetry and sum rules, find the modes, and apply Gonze and Lee's formulas.", "caveats": ["Our DFT code calculated the response to a field and the vibrations at Γ by perturbation theory in r²SCAN0, for the relaxed crystal. The field's k-mesh was a little too coarse. So the response is corrected by two thirds of the change that r²SCAN shows from that mesh to a converged one, since HSE06's electronic permittivity changed by about that share in our tests."]}, "caution": "Some of these results are doubtful; see the notes after them.", "structure": {"cell": {"a": 4.876, "b": 12.917, "c": 4.85}, "sites": [["In", "4c", 0, 0.1053, 0.25], ["I", "4c", 0, 0.3528, 0.25]], "relaxed_in": "r²SCAN0", "starting_structure": "a measured one from the Crystallography Open Database"}, "values": {"electronic_permittivity": 7.21, "static_permittivity": 48.0, "refractive_index": 2.686, "birefringence": 0.155, "lowest_optical_vibration_at_Γ_in_cm⁻¹": 19, "highest_vibration_at_Γ_without_the_longitudinal_shift_in_cm⁻¹": 83, "highest_vibration_at_Γ_with_the_longitudinal_shift_in_cm⁻¹": 113}, "notes_on_the_results": {"notes": ["Our DFT code calculated the response to a field and the vibrations at Γ by perturbation theory in r²SCAN0, for the relaxed crystal. The field's k-mesh was a little too coarse. So the response is corrected by two thirds of the change that r²SCAN shows from that mesh to a converged one, since HSE06's electronic permittivity changed by about that share in our tests. Uncorrected, its mean is 7.16.", "Electronic permittivity ε∞, with the ions held: 6.75 along a, 7.30 along b and 7.59 along c, with a mean of 7.21. Well below the gap and above the vibrations, the mean gives a refractive index of 2.686, and the birefringence is 0.155.", "Born charges in e, as means over directions: In +2.44, I −2.44.", "Static permittivity, with the ions free and the cell held: 46.9 along a, 26.1 along b and 71.0 along c, with a mean of 48.0. Of the 40.8 that the ions add to the mean, 21.1 comes from the vibration at 31 cm⁻¹ (kinetic energy 53% In and 47% I), 13.4 from that at 39 cm⁻¹ (53% In and 47% I) and 6.26 from that at 60 cm⁻¹ (53% In and 47% I). The polar vibrations' mean frequency, weighted by what each adds and taken over inverse squares, is 36 cm⁻¹.", "Optical vibrations at Γ, without the longitudinal shift, in cm⁻¹: 19, 31*, 36, 39*, 55, 57, 58, 60*, 83. Those marked * are infrared-active. The lowest one's kinetic energy is 99% In, and the highest one's 53% In and 47% I. With the field that a long polar wave brings, the highest frequency in any direction is 113 cm⁻¹.", "The lowest frequency is too near zero to tell whether the crystal would distort, since for such a vibration a real one under 20 cm⁻¹ can't be told from an imaginary one."], "on_the_method": {"caveats": ["The lowest frequency is too near zero to tell whether the crystal would distort, since for such a vibration a real one under 20 cm⁻¹ can't be told from an imaginary one."]}}, "run_times": {"this_calculation": ["Our DFT code, r²SCAN0 DFPT Γ-point phonons with their ground state (4 atoms, 162 k-points): 7.3 min on 32 vCPUs (Intel Xeon).", "Our DFT code, r²SCAN0 single point (4 atoms, 36 k-points): 16 s on 16 vCPUs (Intel Xeon).", "Our DFT code, r²SCAN0 DFPT permittivity and Born charges with their ground state (4 atoms, 36 k-points): 2.9 min on 16 vCPUs (Intel Xeon).", "Our DFT code, r²SCAN0 DFPT permittivity and Born charges with their ground state (4 atoms, 162 k-points): 6.2 min on 32 vCPUs (AMD EPYC).", "Our DFT code, r²SCAN DFPT permittivity and Born charges with their ground state, 2 runs (4 atoms): 39 s (36 k-points) and 2.2 min (120 k-points, 480-point k-mesh for the field's response in a reduced basis) on 4 vCPUs.", "Our DFT code, r²SCAN DFPT permittivity and Born charges with their ground state (4 atoms, 162 k-points): 48 s on 16 vCPUs (Intel Xeon).", "Together these used 8.4 vCPU-hours."]}}